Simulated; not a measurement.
{"formula": "TaCoSi", "space_group": "Pnma", "property": "Seebeck coefficient against doping and temperature", "of": {"carriers": "electrons"}, "method": {"name": "Boltzmann equation at a constant relaxation time, on r²SCAN's bands with spin–orbit coupling", "program": "The DFT code and BoltzTraP2 26.3.1", "known_error": "In our tests on six undoped semimetals at 300 K, it had the wrong sign in four, and missed the measured coefficients by 9 to 177 μV/K. In later tests with the DFT code on ScAs and WSi₂, whose bands overlap by over 1 eV, it had the right signs, and missed their small coefficients by up to 7 μV/K. Our only test on a doped crystal whose bands overlap by over 0.1 eV in r²SCAN was Cu₃SbSe₄, which is really a semiconductor, and there it missed measured coefficients by up to 340 μV/K."}, "notes": ["BoltzTraP2 interpolated the bands from 634 k-points that symmetry leaves distinct, and misses further points near the edges by about 3 meV.", "Each mass is that of one parabolic band with as many electrons and the same conductivity or Seebeck coefficient. Those are of the electrons alone, and count the undoped crystal's own among them.", "The values without an axis are for grains of all orientations side by side.", "While one sign of carrier conducts, the coefficient depends on how the relaxation time changes with energy, and not on its length. The second set of values has scattering in proportion to the density of states, which in doped crystals missed measurements by more, nearly always falling short, and sometimes had the wrong sign. Among undoped semimetals it had the measured sign in CoSi, NbP, NbAs, TaAs and ScAs, but on r²SCAN's bands not in Fe₂VAl.", "Doping only moves the Fermi level in the static crystal's bands, which is crude at 10²¹ per cm³. Phonon drag and polarons are left out, and whether the crystal can be so doped or so heated isn't calculated."], "caution": "Some of these results are doubtful; see the notes after them.", "structure": {"cell": {"a": 6.179, "b": 3.63, "c": 6.973}, "sites": [["Ta", "4c", 0.0193, 0.25, 0.1798], ["Co", "4c", 0.1404, 0.25, 0.564], ["Si", "4c", 0.2756, 0.25, 0.883]], "relaxed_in": "r²SCAN", "starting_structure": "a calculated one from the Materials Project"}, "values": {"net_doping_per_cm3": [1e+18, 1e+19, 1e+20, 1e+21], "seebeck_coefficient_microvolt_per_K": {"300 K": [8, 8, 6, -16], "600 K": [-2, -3, -4, -22], "900 K": [-8, -9, -10, -23]}, "seebeck_coefficient_with_scattering_by_density_of_states_microvolt_per_K": {"300 K": [-34, -34, -35, -25], "600 K": [-39, -39, -38, -24], "900 K": [-31, -31, -30, -19]}, "seebeck_coefficient_by_axis_microvolt_per_K": {"a": {"300 K": [26, 26, 25, 1], "600 K": [12, 12, 10, -20], "900 K": [-11, -12, -13, -34]}, "b": {"300 K": [3, 3, 1, -20], "600 K": [-8, -8, -10, -23], "900 K": [-9, -9, -11, -21]}, "c": {"300 K": [2, 2, 0, -20], "600 K": [-4, -4, -6, -22], "900 K": [-5, -5, -7, -19]}}, "conductivity_over_relaxation_time_1e18_per_ohm_m_s": {"300 K": [40, 40, 40, 42], "600 K": [44, 44, 44, 46], "900 K": [48, 48, 49, 50]}, "conductivity_over_relaxation_time_by_axis_1e18_per_ohm_m_s": {"a": {"300 K": [26, 26, 26, 22], "600 K": [28, 28, 27, 27], "900 K": [31, 31, 31, 32]}, "b": {"300 K": [57, 57, 57, 63], "600 K": [63, 63, 63, 68], "900 K": [69, 69, 69, 72]}, "c": {"300 K": [36, 36, 36, 41], "600 K": [41, 41, 41, 44], "900 K": [46, 46, 46, 47]}}, "undoped_seebeck_coefficient_microvolt_per_K": {"300 K": 8, "600 K": -2, "900 K": -8}, "undoped_seebeck_coefficient_with_scattering_by_density_of_states_microvolt_per_K": {"300 K": -34, "600 K": -39, "900 K": -31}, "undoped_seebeck_coefficient_by_axis_microvolt_per_K": {"a": {"300 K": 26, "600 K": 12, "900 K": -11}, "b": {"300 K": 3, "600 K": -8, "900 K": -9}, "c": {"300 K": 2, "600 K": -4, "900 K": -5}}, "undoped_conductivity_over_relaxation_time_1e18_per_ohm_m_s": {"300 K": 40, "600 K": 44, "900 K": 48}, "undoped_conductivity_over_relaxation_time_by_axis_1e18_per_ohm_m_s": {"a": {"300 K": 26, "600 K": 28, "900 K": 31}, "b": {"300 K": 57, "600 K": 63, "900 K": 69}, "c": {"300 K": 36, "600 K": 41, "900 K": 46}}, "undoped_carriers_of_each_sign_per_cm3": {"300 K": 6e+20, "600 K": 8.1e+20, "900 K": 1.2e+21}, "fermi_level_above_the_conduction_band_bottom_eV": {"300 K": [0.2, 0.2, 0.2, 0.27], "600 K": [0.21, 0.21, 0.21, 0.27], "900 K": [0.22, 0.22, 0.22, 0.27]}, "conductivity_mass_in_electron_masses": {"300 K": [0.69, 0.69, 0.7, 0.83], "600 K": [0.82, 0.82, 0.84, 0.97], "900 K": [1.1, 1.1, 1.1, 1.2]}, "seebeck_mass_in_electron_masses": {"300 K": [1.3, 1.3, 1.3, 1.3], "600 K": [1.3, 1.3, 1.3, 1.4], "900 K": [1.4, 1.4, 1.4, 1.5]}, "highest_power_factor_over_relaxation_time_1e10_W_per_m_K2_s": {"300 K": 1.1, "600 K": 2.3, "900 K": 2.8}, "doping_at_that_power_factor_per_cm3": {"300 K": 1e+21, "600 K": 1e+21, "900 K": 1e+21}, "seebeck_coefficient_at_that_power_factor_microvolt_per_K": {"300 K": -16, "600 K": -22, "900 K": -23}, "overlap_of_these_bands_eV": 0.32}, "ground_state": {"method": "r²SCAN", "program": "dft", "energy_above_hull_meV_per_atom": 0, "magnetic_order": "none"}, "notes_on_the_results": {"notes": ["The undoped crystal's own electrons and holes change the coefficient by 10 μV/K or more up to 10²¹ per cm³ at 300 K, up to 10²¹ at 600 K and up to 10²¹ at 900 K, and the second set's often at heavier doping and lower temperature too. Those values, of which some even have their sign reversed, hang on the overlap, and on giving electrons and holes the same relaxation time. HSE06 gives these bands no gap.", "The bands have an overlap of 0.32 eV, against an overlap of 0.36 eV without spin–orbit coupling. A narrow gap or an overlap can change much with the method, and these results with it.", "Within 0.3 eV of their bottom, the conduction bands have minima at a point near k = (0.33, 0, 0.43) (4 valleys). Here k is in the reciprocal axes of the conventional cell. Valleys with a barrier of under 15 meV between them count as one.", "If the real crystal has a gap, even HSE06 may leave it too narrow or closed, since the structure was relaxed without one, which can move the bonds that set it.", "The undoped values hang on the overlap, and the coefficient above all on the assumption that electrons and holes have the same relaxation time. At 300 K the two sets disagree even in its sign, so the bands alone don't settle it.", "The highest power factor is sought among the dopings of 10¹⁷ to 10²¹ per cm³ that give the coefficient the carriers' own sign, and leave the Fermi level within 0.5 eV of the overlap. At 300, 600 and 900 K it is still rising at one of those limits. At 300, 600 and 900 K its coefficient is under 100 μV/K in size, so the carriers' own conduction of heat would leave a poor thermoelectric."]}, "run_times": {"this_property": ["r²SCAN+SOC single point with band energies, 4 runs (12 atoms, 320 k-points): from 29 s (bands at 60 k-points) to 60 s (bands at 254 k-points) on 16 vCPUs (AMD EPYC), summing to 3.0 min.", "BoltzTraP2, band interpolation and Boltzmann transport (12 atoms, 14 bands, 634 irreducible k-points): 26 s on 4 vCPUs (Intel Xeon).", "BoltzTraP2, band interpolation and search for valleys (12 atoms, 14 bands, 634 irreducible k-points): 20 s on 4 vCPUs (Intel Xeon).", "Together these used 51 vCPU-minutes."]}}